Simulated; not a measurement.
{"material": "amorphous SiO₂/largely crystalline HfO₂ with an oxide layer of 50% Sr and 50% V", "family": "dipole layers between amorphous silica and largely crystalline hafnia", "design": {"dopant": "V", "codopant": "Sr", "share": 50}, "added_cations_1e14_per_cm2": {"Sr": 3.63, "V": 3.63}, "method": "Learned potentials made this structure. NEP89 quenched the two films, and PET-MAD relaxed them, and then, with every mass set to 25 u, melted the middle of the stack at 5000 K, held it at 3200 K for 4.5 ps, cooled it to 1400 K in 9 ps and then to 100 K, and relaxed it. r²SCAN at 500 eV (PAW, Γ point, dipole correction) then relaxed it for up to 12 steps, towards 0.12 eV/Å. Atoms tagged 0 stayed where the potentials put them, and those tagged 2 moved as one body. The undoped stacks' and crystalline oxides' values were calculated beforehand in the DFT code, with the same PAW files. A threshold shift is the vacuum step of a blank, which is the same stack with a layer of HfO₂, less this stack's.", "check_against_measurements": "This method missed its check: for six elements, differences between mean shifts were 0.32 V off, where 0.25 was allowed and predicting no change gives 0.44. That supports a large change's direction, and not its size. The other quantities are unchecked. Measured with Sr alone, in other stacks: the most negative of five caps of unknown dose (Kirsch et al., Applied Physics Letters, 2008), whose shifts were 0.25 to 0.6 V in size (Sivasubramani et al., VLSI Symposium 2007). No measured shift was compared for V.", "limits": "There is no silicon channel, gate metal or fixed charge, and the layer was put at the interface by hand. The potentials have no explicit long-range electrostatics. PET-MAD's energies favour large dipoles more than r²SCAN's do, so it probably exaggerates differences between layers. The slab's free faces can set its gap. The melt's height is fixed by an assumed volume for each oxide, which the added thickness mostly repeats.", "note": "This is one small glass. Its step scatters from glass to glass by 0.6 to 1.2 V, depending on the layer, so only the mean of many is a prediction. A state's shares are as the DFT code divides it among the atoms, and another division would give other shares.", "zero_of_the_shifts": "The blank only adds HfO₂ to HfO₂, which should shift nothing, yet its vacuum step lies 0.26 ± 0.05 V from that of the stack with no layer, for an unknown cause. So the zero of these shifts is unsure by about that much, and those from the blank were mostly more negative than the measured ones.", "threshold_shift_of_all_cells_V": {"mean": -0.648, "standard_error": 0.08, "cells": 126, "mean_from_the_stack_with_no_layer": -0.387}, "r2SCAN": {"vacuum_step_hafnia_less_silica_eV": -1.465, "slab_gap_eV": 1.969, "highest_filled_state_shares": {"O": 0.94, "Si": 0.05, "Hf": 0.0, "V": 0.0, "Sr": 0.01}, "lowest_empty_state_shares": {"O": 0.23, "Si": 0.0, "Hf": 0.0, "V": 0.76, "Sr": 0.0}, "threshold_shift_V": 0.235, "largest_force_left_eV_per_angstrom": 0.113, "dopants": {"Sr": {"effective_coordination_number": 5.31, "oxygen_bond_angstrom": 2.536, "share_of_its_oxygens_on_Si": 0.24, "share_of_its_oxygens_on_Hf": 0.43}, "V": {"effective_coordination_number": 3.6, "oxygen_bond_angstrom": 1.715, "share_of_its_oxygens_on_Si": 0.07, "share_of_its_oxygens_on_Hf": 0.43}}, "Si_O_Si_bridges": 46, "oxygens_on_one_Si": 4, "O_O_bonds": 0}, "structure_from_the_learned_potentials": {"cell_angstrom": [10.5, 10.5, 30.0], "elements": "O Si O O Si Si O O O O O Si O Si O Si O O Si O O O O Si Si O Si O Si O Si O O O Si Si O O Si O O O Si O Si O Si Si Si O O O Si Si O O O Si O O O O O O O Si O O O O O O O O O Hf Hf O O O O O O O O Hf O O O O O O O Hf O O O O O O Hf Hf O O O O Hf O Hf Hf O O O Hf Hf O O O O Hf O O O Hf O Hf O O O Hf Hf Hf O Hf O Hf O Hf Hf Hf Hf O O Hf O O O O V O V Sr Sr O O O Sr V Sr O O O O V O O", "tags": "1000001100100110001011011011110010101011100100010011000011100010000010102122111222221221122212122111122111111221111212211121222222222211112211111111111111111111111111", "positions_angstrom": [[8.932, 9.433, 9.875], [5.124, 1.172, 6.471], [5.323, 3.706, 8.809], [8.865, 1.651, 6.174], [7.66, 2.62, 6.693], [10.136, 1.412, 7.144], [7.74, 1.967, 12.478], [3.398, 0.262, 10.992], [8.237, 4.099, 6.44], [4.528, 6.225, 8.815], [10.12, 9.074, 12.021], [8.641, 9.618, 8.301], [7.549, 8.554, 5.449], [3.52, 1.089, 12.408], [2.998, 2.614, 12.118], [0.167, 6.698, 8.835], [8.772, 8.165, 7.599], [3.753, 8.69, 9.276], [2.772, 9.93, 9.69], [9.89, 0.076, 8.022], [9.035, 3.263, 10.479], [5.15, 1.225, 12.872], [0.75, 8.021, 8.039], [10.324, 9.931, 10.644], [9.557, 7.551, 11.739], [2.434, 0.303, 8.335], [6.553, 8.383, 11.484], [7.962, 7.576, 11.76], [2.254, 3.75, 11.217], [3.398, 4.485, 10.316], [5.025, 7.752, 8.859], [9.002, 6.321, 5.63], [6.058, 1.73, 10.498], [10.246, 2.674, 8.172], [8.314, 3.474, 11.943], [6.013, 2.256, 9.006], [6.829, 10.003, 11.72], [3.163, 4.462, 7.412], [10.274, 2.504, 9.83], [1.564, 4.788, 12.257], [5.387, 7.797, 12.353], [3.552, 1.296, 6.091], [1.809, 5.321, 7.109], [10.141, 6.589, 12.933], [9.44, 5.14, 6.659], [1.423, 5.681, 8.662], [2.34, 0.419, 6.725], [0.228, 5.056, 13.218], [8.935, 7.883, 5.99], [7.305, 10.165, 7.576], [1.31, 9.454, 10.194], [9.583, 3.944, 12.908], [4.047, 4.688, 8.804], [1.264, 8.144, 6.49], [5.156, 1.198, 8.109], [0.493, 4.634, 6.389], [6.237, 8.097, 9.875], [6.524, 1.062, 11.897], [10.305, 1.039, 10.563], [9.471, 5.82, 8.136], [0.996, 1.225, 6.319], [10.416, 8.448, 5.586], [0.74, 5.136, 14.733], [2.024, 6.709, 6.243], [6.22, 2.295, 5.981], [6.49, 9.203, 6.528], [7.465, 2.416, 8.297], [5.609, 8.139, 7.384], [10.237, 6.984, 10.355], [2.268, 9.375, 6.202], [1.2, 3.142, 10.203], [5.518, 10.246, 5.793], [4.4, 5.045, 24.501], [3.237, 1.803, 19.768], [6.884, 10.294, 22.733], [8.359, 3.295, 24.12], [9.177, 6.853, 20.408], [5.248, 8.5, 20.784], [8.388, 1.539, 20.202], [1.634, 3.291, 22.734], [4.402, 8.543, 24.498], [6.881, 3.296, 22.738], [9.606, 3.303, 22.533], [4.402, 1.544, 24.498], [0.122, 8.512, 20.876], [5.769, 5.045, 23.028], [4.359, 10.296, 22.541], [6.476, 0.375, 15.284], [0.791, 3.265, 18.862], [1.634, 6.791, 22.737], [1.96, 1.539, 24.548], [9.654, 1.547, 24.486], [1.0, 9.571, 15.138], [0.521, 5.042, 23.02], [8.128, 8.512, 15.126], [7.214, 8.546, 24.549], [1.959, 5.039, 24.55], [0.406, 1.496, 20.817], [2.345, 7.114, 19.936], [8.484, 3.586, 18.582], [1.507, 1.274, 18.881], [0.524, 8.54, 23.017], [4.356, 6.797, 22.542], [5.607, 5.123, 20.825], [7.61, 6.789, 19.027], [10.456, 6.729, 18.821], [7.036, 4.837, 19.042], [0.039, 10.265, 18.785], [6.494, 8.509, 18.836], [0.524, 1.541, 23.016], [7.215, 1.544, 24.548], [3.122, 4.77, 20.26], [7.761, 9.667, 17.534], [9.378, 10.373, 20.473], [4.481, 3.26, 20.395], [1.96, 8.543, 24.548], [1.953, 0.913, 16.902], [6.883, 6.794, 22.738], [1.637, 10.292, 22.731], [3.762, 7.207, 16.87], [6.639, 5.313, 17.06], [5.495, 1.545, 20.979], [9.653, 5.047, 24.494], [9.572, 3.28, 20.283], [9.654, 8.543, 24.489], [8.36, 6.793, 24.121], [4.354, 3.3, 22.543], [9.607, 6.796, 22.532], [7.212, 5.044, 24.551], [3.105, 3.29, 24.127], [8.36, 10.293, 24.118], [5.771, 1.544, 23.026], [9.61, 10.295, 22.532], [3.106, 10.291, 24.124], [8.336, 4.977, 20.67], [1.504, 5.238, 19.143], [4.237, 1.722, 15.921], [4.173, 6.627, 20.477], [3.106, 6.79, 24.127], [5.772, 8.545, 23.026], [4.323, 10.476, 20.371], [5.499, 10.282, 18.847], [0.322, 5.044, 20.869], [1.198, 8.504, 19.011], [6.605, 2.961, 15.955], [5.818, 8.267, 16.695], [4.825, 7.108, 18.628], [2.651, 5.478, 17.487], [5.526, 2.018, 14.985], [8.078, 8.844, 20.244], [7.016, 9.333, 15.996], [5.238, 5.491, 12.492], [10.35, 7.412, 15.504], [3.503, 9.154, 15.773], [7.119, 4.462, 11.794], [1.875, 7.939, 17.245], [7.052, 1.585, 18.067], [2.382, 10.361, 15.442], [2.693, 3.926, 15.604], [4.436, 5.847, 15.508], [2.775, 0.589, 13.755], [6.986, 5.498, 14.485], [2.547, 9.926, 19.549], [6.02, 4.834, 15.566], [4.949, 3.584, 14.296], [5.609, 3.405, 18.819]]}, "structure_after_r2SCAN": {"cell_angstrom": [10.5, 10.5, 30.0], "elements": "O Si O O Si Si O O O O O Si O Si O Si O O Si O O O O Si Si O Si O Si O Si O O O Si Si O O Si O O O Si O Si O Si Si Si O O O Si Si O O O Si O O O O O O O Si O O O O O O O O O Hf Hf O O O O O O O O Hf O O O O O O O Hf O O O O O O Hf Hf O O O O Hf O Hf Hf O O O Hf Hf O O O O Hf O O O Hf O Hf O O O Hf Hf Hf O Hf O Hf O Hf Hf Hf Hf O O Hf O O O O V O V Sr Sr O O O Sr V Sr O O O O V O O", "tags": "1000001100100110001011011011110010101011100100010011000011100010000010102122111222221221122212122111122111111221111212211121222222222211112211111111111111111111111111", "positions_angstrom": [[8.929, 9.415, 9.868], [5.124, 1.172, 6.471], [5.323, 3.706, 8.809], [8.865, 1.651, 6.174], [7.66, 2.62, 6.693], [10.136, 1.412, 7.144], [7.759, 1.928, 12.411], [3.429, 0.281, 10.906], [8.237, 4.099, 6.44], [4.528, 6.225, 8.815], [10.102, 9.051, 12.015], [8.641, 9.618, 8.301], [7.549, 8.554, 5.449], [3.564, 1.102, 12.295], [3.082, 2.642, 12.056], [0.167, 6.698, 8.835], [8.772, 8.165, 7.599], [3.753, 8.69, 9.276], [2.762, 9.919, 9.667], [9.89, 0.076, 8.022], [9.125, 3.305, 10.47], [5.175, 1.144, 12.783], [0.75, 8.021, 8.039], [10.312, 9.912, 10.646], [9.56, 7.528, 11.732], [2.434, 0.303, 8.335], [6.575, 8.341, 11.478], [7.968, 7.508, 11.718], [2.253, 3.706, 11.152], [3.376, 4.518, 10.299], [5.025, 7.752, 8.859], [9.002, 6.321, 5.63], [6.067, 1.654, 10.458], [10.246, 2.674, 8.172], [8.262, 3.451, 11.861], [6.013, 2.256, 9.006], [6.895, 9.949, 11.689], [3.163, 4.462, 7.412], [10.304, 2.47, 9.818], [1.445, 4.68, 12.152], [5.404, 7.793, 12.36], [3.552, 1.296, 6.091], [1.809, 5.321, 7.109], [10.149, 6.545, 12.899], [9.44, 5.14, 6.659], [1.423, 5.681, 8.662], [2.34, 0.419, 6.725], [0.158, 4.986, 13.162], [8.935, 7.883, 5.99], [7.305, 10.165, 7.576], [1.309, 9.46, 10.206], [9.436, 3.959, 12.906], [4.047, 4.688, 8.804], [1.264, 8.144, 6.49], [5.156, 1.198, 8.109], [0.493, 4.634, 6.389], [6.235, 8.063, 9.876], [6.568, 0.997, 11.838], [10.258, 1.021, 10.575], [9.471, 5.82, 8.136], [0.996, 1.225, 6.319], [10.416, 8.448, 5.586], [0.723, 5.009, 14.651], [2.024, 6.709, 6.243], [6.22, 2.295, 5.981], [6.49, 9.203, 6.528], [7.465, 2.416, 8.297], [5.609, 8.139, 7.384], [10.255, 6.985, 10.351], [2.268, 9.375, 6.202], [1.3, 2.986, 10.118], [5.518, 10.246, 5.793], [4.424, 4.921, 24.038], [3.285, 1.683, 19.323], [6.909, 10.17, 22.27], [8.384, 3.17, 23.657], [9.225, 6.72, 19.95], [5.295, 8.375, 20.336], [8.44, 1.414, 19.742], [1.659, 3.167, 22.271], [4.426, 8.419, 24.034], [6.906, 3.171, 22.275], [9.631, 3.178, 22.07], [4.427, 1.42, 24.035], [0.153, 8.386, 20.424], [5.794, 4.921, 22.565], [4.384, 10.172, 22.078], [6.614, 0.305, 14.984], [0.832, 3.156, 18.426], [1.659, 6.667, 22.274], [1.984, 1.415, 24.085], [9.679, 1.422, 24.023], [0.978, 9.438, 14.849], [0.545, 4.917, 22.556], [8.215, 8.416, 14.704], [7.238, 8.421, 24.086], [1.983, 4.914, 24.086], [0.44, 1.375, 20.37], [2.371, 6.981, 19.545], [8.526, 3.48, 18.129], [1.534, 1.165, 18.499], [0.548, 8.416, 22.554], [4.38, 6.672, 22.079], [5.648, 4.992, 20.364], [7.666, 6.658, 18.586], [10.491, 6.626, 18.337], [7.065, 4.707, 18.62], [0.092, 10.133, 18.343], [6.534, 8.37, 18.403], [0.549, 1.416, 22.554], [7.239, 1.419, 24.085], [3.17, 4.639, 19.792], [7.86, 9.492, 17.142], [9.403, 10.234, 20.012], [4.524, 3.128, 19.935], [1.984, 8.418, 24.085], [1.989, 0.878, 16.515], [6.908, 6.67, 22.275], [1.661, 10.167, 22.268], [3.84, 7.105, 16.404], [6.568, 5.263, 16.694], [5.543, 1.422, 20.519], [9.677, 4.922, 24.031], [9.609, 3.171, 19.822], [9.679, 8.418, 24.026], [8.385, 6.668, 23.658], [4.379, 3.175, 22.08], [9.631, 6.671, 22.069], [7.237, 4.92, 24.088], [3.129, 3.166, 23.664], [8.385, 10.168, 23.655], [5.796, 1.419, 22.563], [9.634, 10.17, 22.069], [3.131, 10.166, 23.661], [8.368, 4.844, 20.24], [1.554, 5.128, 18.687], [4.478, 1.674, 15.852], [4.206, 6.494, 20.022], [3.131, 6.666, 23.664], [5.797, 8.42, 22.563], [4.387, 10.355, 19.91], [5.558, 10.148, 18.391], [0.347, 4.946, 20.403], [1.272, 8.391, 18.614], [6.803, 2.931, 15.546], [5.885, 8.139, 16.251], [4.854, 7.01, 18.188], [2.731, 5.36, 17.078], [5.63, 1.95, 14.749], [8.113, 8.708, 19.822], [7.105, 9.21, 15.597], [5.164, 5.478, 12.278], [10.353, 7.27, 15.442], [3.544, 9.064, 15.43], [7.006, 4.328, 11.577], [1.956, 7.817, 16.865], [7.125, 1.448, 17.604], [2.356, 10.23, 15.157], [2.699, 3.696, 15.324], [4.451, 5.749, 15.034], [2.753, 0.612, 13.593], [7.016, 5.428, 14.122], [2.592, 9.824, 19.13], [6.048, 4.74, 15.181], [4.954, 3.47, 14.055], [5.666, 3.254, 18.37]]}, "run_times": ["melt and quench of 2 cells with the learned potential PET-MAD, 64 runs (166 atoms): 2,007 to 5,670 s each on 4 vCPUs (AMD EPYC, Intel Xeon).", "r²SCAN relaxation, 128 runs (166 atoms): 115 to 1,144 s each on 16 vCPUs (AMD EPYC, Intel Xeon).", "HSE06 single point, 4 runs (166 atoms): 723 to 1,045 s each on 16 vCPUs (AMD EPYC, Intel Xeon)."]}